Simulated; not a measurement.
{"formula": "Sr3UN4", "space_group": "P2/c", "property": "relaxed structure and formation energy", "method": {"name": "r²SCAN", "program": "dft", "known_error": "On compounds of Pa to Cm in our tests, with or without rVV10, it missed over 50 measured formation enthalpies by 0.07 to 0.08 eV per atom and 147 volumes by 2.2% on average. Its competing phases and elements may have used any of our builds. Put on one zero, their energies agreed within 0.13 meV per atom in nine of ten, but about one magnetic run in fifty ended in another state."}, "notes": ["A learned potential took the relaxation's first steps, and DFT finished it. No distortion of lower symmetry was looked for, except any that an order of spins or orbitals brings, so the crystal may be unstable against one.", "The values with spin–orbit coupling rest on a further run, with no atom moved. All the others leave it out. With Pa to Cm we haven't tested the coupling's effect on the formation energy against measurement, and it can differ much between functionals and between programs.", "The hull is built from a list of measured and predicted phases of these elements, in the same method. Most of those were relaxed by a learned potential and then loosely by DFT, which in a few left the potential's cell as it was.", "In our tests the cohesive energies of Th to Cm missed by up to 1 eV per atom.", "A label such as Sr1 counts that element's sites, in the structure's order.", "The formation energy is relative to fcc Sr (ferromagnetic in r²SCAN, unlike the real metal; the moments lower that metal by about 8 meV per Sr atom), α-U and N₂ molecules.", "In our tests against measurement, r²SCAN bound U₂N₃ too strongly, by 0.12 to 0.15 eV per atom, though it had UN's formation energy right.", "Uranium has no stable isotope, so this crystal is radioactive.", "The gap in r²SCAN is typically 20 to 30% too narrow, by our tests.", "With spin–orbit coupling a gap in r²SCAN is usually too narrow, so it needn't be nearer the real one than the gap without."], "structure": {"cell": {"a": 6.409, "b": 7.285, "c": 6.302, "beta": 110.48}, "sites": [["Sr", "2e", 0, 0.1211, 0.25], ["Sr", "2e", 0, 0.6276, 0.25], ["Sr", "2f", 0.5, 0.3771, 0.25], ["U", "2f", 0.5, 0.8782, 0.25], ["N", "4g", 0.277, 0.3302, 0.5495], ["N", "4g", 0.3073, 0.0939, 0.0037]], "relaxed_in": "r²SCAN", "before_relaxation": {"source": "a calculated one from the Alexandria database", "space_group": "P2/c", "cell": {"a": 6.441, "b": 7.328, "c": 6.332, "beta": 110.42}, "sites": [["Sr", "2e", 0, 0.1213, 0.25], ["Sr", "2e", 0, 0.6278, 0.25], ["Sr", "2f", 0.5, 0.3771, 0.25], ["U", "2f", 0.5, 0.8784, 0.25], ["N", "4g", 0.2769, 0.3301, 0.5495], ["N", "4g", 0.3085, 0.0937, 0.0021]]}}, "values": {"formation_energy_eV_per_atom": -1.288, "energy_above_hull_meV_per_atom": 0, "cohesive_energy_eV_per_atom": 5.04, "band_gap_eV": 1.49, "gap_is_direct": false, "least_direct_gap_eV": 1.57, "density_g_per_cm3": 6.71, "volume_Å3_per_atom": 17.23, "magnetic_order": "none", "formation_energy_with_spin_orbit_eV_per_atom": -1.314, "band_gap_with_spin_orbit_eV": 1.24, "least_direct_gap_with_spin_orbit_eV": 1.32, "dimensions_of_bonding": 3, "is_polar": false, "nearest_neighbours_Å": {"U–N": 2.16, "Sr–N": 2.53}, "neighbours": {"Sr1": "6 N (4 at 2.59 and 2 at 2.91 Å) [SrN₆ octahedron, uneven bonds, angles 74 to 108°]", "Sr2": "6 N (2 at 2.53, 2 at 2.89 and 2 at 3.01 Å, the nearest two 166° apart) [SrN₆ octahedron, uneven bonds, angles 74 to 98°]", "Sr3": "6 N (2 at 2.62, 2 at 2.63 and 2 at 2.76 Å) [SrN₆ octahedron, angles 72 to 107°]", "U": "6 N (2 at 2.16, 2 at 2.25 and 2 at 2.35 Å) [UN₆ octahedron, angles 76 to 97°]", "N1": "1 U at 2.16 Å and 5 Sr at 2.53 to 3.01 Å", "N2": "2 U at 2.25 and 2.35 Å (104° apart) and 4 Sr at 2.59 to 2.91 Å"}, "shortest_distances_of_other_pairs_Å": {"Sr–Sr": 3.59, "U–U": 3.62, "Sr–U": 3.62}, "lowest_mixture_of_other_formulas": [{"formula": "Sr2UN3", "space_group": "Fddd", "share_of_atoms": 0.75, "formation_energy_eV_per_atom": -1.387, "structure_is_by_analogy": true}, {"formula": "SrN", "space_group": "C2/m", "share_of_atoms": 0.25, "formation_energy_eV_per_atom": -0.679, "structure_is_from": "the Materials Project"}], "energy_above_that_mixture_meV_per_atom": -78}, "notes_on_the_results": {"notes": ["Through its 6 N, Sr1 shares edges with 8 Sr and 4 U, and corners with 4 Sr (Sr–N–Sr 161°) and 2 U. Through its 6 N, Sr2 shares edges with 10 Sr and 2 U, and corners with 2 Sr (Sr–N–Sr 161°) and 4 U. Through its 6 N, Sr3 shares edges with 8 Sr and 4 U, and corners with 6 Sr (Sr–N–Sr 161°). Through its 6 N, U shares edges with 10 Sr and 2 U, and corners with 6 Sr.", "Another structure of this formula, one built by analogy with a form of Ca₃UN₄, in space group I4/mmm, lies 51 meV per atom above the crystal.", "The relaxed crystal is itself among the listed phases, one from Alexandria.", "No moments survive from a start with parallel spins.", "The band gap is indirect, from the zone-boundary point k = (0.5, 0, −0.5) to the zone-boundary point k = (0.5, 0.5, 0). The least direct gap lies at a point near k = (0.5, 0.42, 0). Here k is in the reciprocal axes of the conventional cell."]}, "run_times": {"relaxation_and_ground_state": ["The learned potential PET-OMat, first guess at the structure, which DFT may not use (16 atoms): 10 s on 4 vCPUs (AMD EPYC).", "r²SCAN single point, 2 runs (16 atoms): 7 s (24 k-points) and 14 s (40 k-points, spin-polarised) on 4 vCPUs (AMD EPYC).", "r²SCAN single point (16 atoms, 144 k-points): 8 s on 16 vCPUs (AMD EPYC).", "r²SCAN relaxation (16 atoms, 40 k-points, 7 steps): 34 s on 16 vCPUs (AMD EPYC).", "r²SCAN single point with band energies (16 atoms, 40 k-points, bands at 86 k-points): 10 s on 16 vCPUs (AMD EPYC).", "r²SCAN single point with band energies, 5 runs (16 atoms, 40 k-points): from 9 s (bands at 10 k-points) to 20 s (bands at 36 k-points) on 4 vCPUs (AMD EPYC), summing to 64 s.", "r²SCAN+SOC single point with band energies, 2 runs (16 atoms, 24 k-points): 12 s (bands at 16 k-points) and 14 s (with a search for the band edges over many further k-points) on 16 vCPUs (AMD EPYC).", "Together these used 27 vCPU-minutes."]}}